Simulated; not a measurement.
{"formula": "InIBr2", "space_group": "P-1", "property": "electric field gradients and quadrupole couplings", "method": {"name": "r²SCAN+rVV10", "program": "dft", "known_error": "In our tests on 74 crystals, 83 quadrupole couplings of various elements lay typically 10% from the measured ones, and within 25% four times in five, though small ones can be far off."}, "notes": ["The gradients are for atoms at rest. Vzz is the tensor's principal value of largest size. A coupling is the size of eQVzz/h, for the isotope's tabulated quadrupole moment Q (Stone, IAEA, INDC(NDS)-0833, 2021). A site's number counts its element's sites in the structure's order.", "Spin–orbit coupling is left out, which can move the gradients at and beside In and I. In our tests it moved some heavy elements' by next to nothing, and Bi's in Bi₂Se₃ by over half.", "The remaining notes are on the crystal's structure and ground state.", "The gap of a halide in r²SCAN+rVV10 is typically 25 to 35% too narrow, by our tests."], "structure": {"cell": {"a": 6.757, "b": 6.998, "c": 7.004, "alpha": 70.41, "beta": 80.72, "gamma": 61.14}, "sites": [["In", "2i", 0.1677, 0.1655, -0.0024], ["I", "2i", 0.169, 0.4121, 0.255], ["Br", "2i", 0.1486, 0.9341, 0.7651], ["Br", "2i", 0.493, 0.7785, 0.2369]], "relaxed_in": "r²SCAN+rVV10", "starting_structure": "a calculated one from the Alexandria database"}, "values": {"sites": {"In": {"Vzz_1e21_V_per_m2": 0.83, "asymmetry": 0.48, "isotope": "115In", "quadrupole_coupling_size_MHz": 15.5, "highest_NQR_line_MHz": 2.53}, "I": {"Vzz_1e21_V_per_m2": -46.0, "asymmetry": 0.36, "isotope": "127I", "quadrupole_coupling_size_MHz": 765, "highest_NQR_line_MHz": 224}, "Br1": {"Vzz_1e21_V_per_m2": -27.7, "asymmetry": 0.35, "Vzz_axis": "at 90° to its shortest bond (to In)", "isotope": "79Br", "quadrupole_coupling_size_MHz": 207, "highest_NQR_line_MHz": 105}, "Br2": {"Vzz_1e21_V_per_m2": -27.4, "asymmetry": 0.33, "Vzz_axis": "at 90° to its shortest bond (to In)", "isotope": "79Br", "quadrupole_coupling_size_MHz": 204, "highest_NQR_line_MHz": 104}}}, "ground_state": {"method": "r²SCAN+rVV10", "program": "dft", "energy_above_hull_meV_per_atom": 5, "magnetic_order": "none"}, "notes_on_the_results": {"notes": ["By Löwdin's projections, Br1's p orbital along the axis of Vzz holds 1.94 electrons, and the two across it 1.69 each on average; Br2's p orbital along the axis of Vzz holds 1.94 electrons, and the two across it 1.69 each on average. These counts move charge from anions to cations, so they compare only between sites with like neighbours, and to about 0.03 electron. In our tests such counts followed large changes of a gradient, but not always those of about 10%."]}, "run_times": {"this_property": ["r²SCAN+rVV10 single point with electric field gradients (8 atoms, 180 k-points): 6 s on 16 vCPUs (AMD EPYC).", "r²SCAN+rVV10 single point (8 atoms, 180 k-points): 7 s on 16 vCPUs (AMD EPYC).", "Together these used 3.5 vCPU-minutes."]}}